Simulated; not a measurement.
{"formula": "MoAl5", "space_group": "P6_322", "property": "Seebeck coefficient against doping and temperature", "of": {"carriers": "electrons"}, "method": {"name": "Boltzmann equation at a constant relaxation time, on HSE06's bands with spin–orbit coupling, as our own script fitted them to its levels and r²SCAN's", "program": "The DFT code and BoltzTraP2 26.3.1", "known_error": "In our tests on five undoped semimetals at 300 K, it had the wrong sign in two, and missed the measured coefficients by 8 to 79 μV/K, while it gave another, Fe₂VAl, a false gap of about 1 eV. In later tests with the DFT code on ScAs and WSi₂, whose bands overlap by over 1 eV, it had the right signs, and missed their small coefficients by up to 7 μV/K. Our only test on a doped crystal whose bands overlap by over 0.1 eV in r²SCAN was Cu₃SbSe₄, which is really a semiconductor, and there it missed measured coefficients by up to 370 μV/K. Our checks add no k-points between the lines that a note describes, so a value can occasionally be off by several times what they show, above all where many bands cross near an edge, as in a supercell."}, "notes": ["Each mass is that of one parabolic band with as many electrons and the same conductivity or Seebeck coefficient. Those are of the electrons alone, and count the undoped crystal's own among them.", "The values without an axis are for grains of all orientations side by side.", "While one sign of carrier conducts, the coefficient depends on how the relaxation time changes with energy, and not on its length. The second set of values has scattering in proportion to the density of states, which in doped crystals missed measurements by more, nearly always falling short, and sometimes had the wrong sign. Among undoped semimetals it had the measured sign in CoSi, NbP, NbAs, TaAs and ScAs, but on r²SCAN's bands not in Fe₂VAl.", "Doping only moves the Fermi level in the static crystal's bands, which is crude at 10²¹ per cm³. Phonon drag and polarons are left out, and whether the crystal can be so doped or so heated isn't calculated."], "caution": "Some of these results are doubtful; see the notes after them.", "values": {"net_doping_per_cm3": [1e+18, 1e+19, 1e+20, 1e+21], "seebeck_coefficient_microvolt_per_K": {"300 K": [3, 3, 3, 2], "600 K": [5, 5, 5, 4], "900 K": [5, 5, 5, 5]}, "seebeck_coefficient_with_scattering_by_density_of_states_microvolt_per_K": {"300 K": [15, 15, 16, 14], "600 K": [24, 24, 25, 27], "900 K": [28, 29, 29, 34]}, "seebeck_coefficient_by_axis_microvolt_per_K": {"a": {"300 K": [5, 5, 5, 4], "600 K": [8, 8, 8, 7], "900 K": [10, 10, 10, 10]}, "c": {"300 K": [-1, -1, -1, -1], "600 K": [-3, -3, -3, -3], "900 K": [-5, -5, -5, -4]}}, "conductivity_over_relaxation_time_1e18_per_ohm_m_s": {"300 K": [330, 330, 330, 320], "600 K": [330, 330, 330, 320], "900 K": [330, 330, 330, 320]}, "conductivity_over_relaxation_time_by_axis_1e18_per_ohm_m_s": {"a": {"300 K": [340, 340, 340, 320], "600 K": [340, 340, 340, 320], "900 K": [340, 340, 340, 330]}, "c": {"300 K": [310, 310, 310, 320], "600 K": [310, 310, 310, 320], "900 K": [310, 310, 310, 320]}}, "undoped_seebeck_coefficient_microvolt_per_K": {"300 K": 3, "600 K": 5, "900 K": 5}, "undoped_seebeck_coefficient_with_scattering_by_density_of_states_microvolt_per_K": {"300 K": 15, "600 K": 24, "900 K": 28}, "undoped_seebeck_coefficient_by_axis_microvolt_per_K": {"a": {"300 K": 5, "600 K": 8, "900 K": 10}, "c": {"300 K": -1, "600 K": -3, "900 K": -5}}, "undoped_conductivity_over_relaxation_time_1e18_per_ohm_m_s": {"300 K": 330, "600 K": 330, "900 K": 330}, "undoped_conductivity_over_relaxation_time_by_axis_1e18_per_ohm_m_s": {"a": {"300 K": 340, "600 K": 340, "900 K": 340}, "c": {"300 K": 310, "600 K": 310, "900 K": 310}}, "undoped_carriers_of_each_sign_per_cm3": {"300 K": 2.7e+21, "600 K": 2.8e+21, "900 K": 2.8e+21}, "fermi_level_above_the_conduction_band_bottom_eV": {"300 K": [1.21, 1.21, 1.22, 1.31], "600 K": [1.2, 1.21, 1.22, 1.31], "900 K": [1.2, 1.2, 1.21, 1.3]}, "conductivity_mass_in_electron_masses": {"300 K": [0.52, 0.52, 0.52, 0.55], "600 K": [0.52, 0.52, 0.52, 0.55], "900 K": [0.53, 0.53, 0.53, 0.55]}, "seebeck_mass_in_electron_masses": {"300 K": [0.46, 0.46, 0.47, 0.66], "600 K": [0.51, 0.51, 0.52, 0.68], "900 K": [0.56, 0.56, 0.57, 0.69]}, "overlap_of_these_bands_eV": 1.81}, "structure": {"cell": {"a": 4.872, "c": 8.835}, "sites": [["Mo", "2c", "1/3", "2/3", 0.25], ["Al", "2b", 0, 0, 0.25], ["Al", "2d", "1/3", "2/3", 0.75], ["Al", "6g", 0.6626, 0, 0]], "relaxed_in": "r²SCAN", "starting_structure": "a measured one from the Crystallography Open Database"}, "ground_state": {"method": "r²SCAN", "program": "dft", "energy_above_hull_meV_per_atom": 0, "magnetic_order": "none"}, "notes_on_the_results": {"notes": ["The bands are r²SCAN's, corrected by a fit to HSE06's own levels at 60 k-points. Near the edges the fit misses a point that is left out of it by about 9 meV, on average.", "The bands have an overlap of 1.81 eV, against an overlap of 1.63 eV in r²SCAN with spin–orbit coupling. A narrow gap or an overlap can change much with the method, and these results with it.", "Within 0.3 eV of their bottom, the conduction bands have minima at A (one valley). Valleys with a barrier of under 15 meV between them count as one. Where two bands cross, the interpolation can make the crossing look like a valley.", "The sums count the calculated bands' states within 1.2 eV of the band edges, with BoltzTraP2's limit on the Fermi function's argument (fd._FD_XMAX) set to 60. For the second set, our script finds the mean squared velocity at each energy in bins of 0.005 meV, on up to eight randomly shifted k-meshes.", "BoltzTraP2 interpolated the bands from 3,761 k-points that symmetry leaves distinct, and misses further points in and around the overlap by about 2 meV. The crystal's lattice planes lie up to 8.8 Å apart, so each k-point near a band edge was put on a line of 20 across the zone, at right angles to those planes. As a check, the sums were repeated with lines of half as many, and with a Fourier series that is smoother from one line to the next, and on a coarser mesh of the interpolated bands, each time with other random shifts. That changes the given tables of Seebeck coefficients and conductivities by 1% or less, with a coefficient's size taken as at least 86 μV/K and at most 500.", "If the real crystal has a gap, even HSE06 may leave it too narrow or closed, since the structure was relaxed without one, which can move the bonds that set it.", "The undoped crystal's own electrons and holes change the coefficient by 10 μV/K or more up to 10²¹ per cm³ at 300 K, up to 10²¹ at 600 K and up to 10²¹ at 900 K, and the second set's often at heavier doping and lower temperature too. Those values, of which some even have their sign reversed, hang on the overlap, and on giving electrons and holes the same relaxation time.", "The undoped values hang on the overlap, and the coefficient above all on the assumption that electrons and holes have the same relaxation time.", "No doping that was calculated gives the coefficient the carriers' own sign, so they have no power factor."]}, "run_times": {"this_property": ["r²SCAN+SOC single point with band energies, 26 runs (12 atoms, 405 k-points): from 9 s (bands at 8 k-points) to 2.3 min (bands at 193 k-points) on 16 vCPUs, summing to 25 min.", "Gaussian-process model of a hybrid's correction to the bands, 4 runs: 2 s each on 4 vCPUs (Intel Xeon), summing to 8 s.", "HSE06+SOC single point with band energies, 3 runs (12 atoms, 48 k-points, light settings): from 3.8 min (bands at 16 k-points) to 6.5 min (bands at 20 k-points) on 16 vCPUs (AMD EPYC), summing to 15 min.", "BoltzTraP2, band interpolation and Boltzmann transport, 3 runs (12 atoms, 32 bands): from 5.2 min to 8.6 min (both of those: 3,761 irreducible k-points) on 16 vCPUs, summing to 19 min.", "BoltzTraP2, band interpolation and Boltzmann transport (12 atoms, 32 bands, 3,761 irreducible k-points): 3.2 min on 4 vCPUs (AMD EPYC).", "BoltzTraP2, band interpolation and search for valleys (12 atoms, 32 bands, 681 irreducible k-points): 30 s on 4 vCPUs (Intel Xeon).", "Together these used 16 vCPU-hours."]}}